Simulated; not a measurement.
{"property": "adsorption energy", "adsorbate": "CH4", "adsorbate_name": "methane", "adsorbate_formula": "CH4", "surface": "bare β-Ga₂O₃(010)", "series": ["Adsorption of the hydrides of C, N, O and F on bare β-Ga₂O₃(010), changing the element", "Adsorption of the compounds MH4 on bare β-Ga₂O₃(010), changing the central atom M", "Adsorption of CH4 on bare oxides, changing the oxide", "Adsorption of CH4 on β-Ga₂O₃(010), changing how the surface is ended"], "definition": "The energy of the slab with one adsorbate, less those of the relaxed clean slab and the free adsorbate, so that a negative one means binding. It has no zero-point, thermal or spin–orbit term.", "method": "Plane-wave PAW DFT, with a dipole correction and Gaussian smearing of 0.01 eV, extrapolated to none. r²SCAN+rVV10 relaxed the slabs at a cutoff of 570 eV with the Γ point. rev-vdW-DF2, RPBE-D3, HSE06-D3 and ωB97M-V are self-consistent single points on those structures, at 510 eV (570 for ωB97M-V). D3 is the dftd3 library's, with zero damping for RPBE and Becke–Johnson damping for HSE06. The free adsorbate is in a box, at Γ. The DFT code's cutoffs are the middle of a smooth edge, and its single points have its search for lower electronic states. The slab's runs have no spin, and that with the adsorbate was tested for a magnetic state.", "slab": "The slab was cut from the bulk crystal, with 6 planes, of which the lowest 2 are held. Its back is bare and relaxed. Its cell has 48 Ga and 72 O, and one adsorbate on one side, which is 0.73 per nm².", "search": "The learned potential PET-MAD with D3 proposed poses from 80 starts and 48 further moves. DFT took a few steps in 10 trials, and went on to relax 4. The search was for the whole molecule, and didn't look for its reactions, whose products may lie much lower. Starts were put in contact, so a barrier may lie between the gas and a structure here.", "known_errors": "Against 25 measured energies of small molecules on bare MgO, TiO₂ and ZnO, r²SCAN+rVV10 passed our check. It missed them by 0.12 eV on average (20% of their mean), always binding too strongly, and changes between like cases by 0.08 eV (23%). The other methods' errors in the energies were 9% in rev-vdW-DF2, 17% in RPBE-D3, 24% in HSE06-D3 and 19% in ωB97M-V. In 76 adsorptions of molecules on silicon and, less often, its oxide and nitride, mostly weak ones, the mean differences from our values corrected to CCSD(T) were 8% (0.05 eV) for r²SCAN+rVV10, 10% for rev-vdW-DF2, 12% for ωB97M-V, 15% for RPBE-D3 and 17% for HSE06-D3. In 70 random cases, two searches that were at least as thorough as this one differed by over 0.05 eV in five (by up to 1.2 eV, or about 50%), and in a sixth only one of them found a minimum with the molecule whole. So a lower structure is missed in a few per cent or more. In 25 cases, 1.3 to 2 times the area moved the energy by 0.02 eV on average (1%), and 0.19 at most. In 27 cases on nine crystalline faces, a slab half as thick again moved it by 0.01 eV on average (1%) and 0.08 at most, but on rutile TiO₂(110) the thickness moved it by up to 0.3 eV (12%).", "notes": ["The energies here count from a higher, metastable form."], "adsorption_energy_eV": {"r²SCAN+rVV10": -0.38, "rev-vdW-DF2": -0.25, "RPBE-D3": -0.21, "HSE06-D3": -0.34, "ωB97M-V": -0.36}, "agreement": "The 5 functionals agree on the sign. They span 0.17 eV, or 45% of r²SCAN+rVV10's value.", "in_r²SCAN+rVV10": {"geometry": {"about": "A bond here is a distance within 0.4 Å of the sum of two covalent radii, or 0.3 Å with H, and a partial one within about 0.7 Å.", "binding": "Its C is near enough to the surface's Ga for a long or partial bond.", "bonds_to_the_surface": {"adsorbate C (which had bonds to 4 H) to surface Ga (which had bonds to 3 O)": {"ang": [2.59], "bond_index_ICOBI": [0.11]}}, "height_of_its_lowest_C_over_the_outermost_O_ang": 2.03, "its_most_changed_bonds_free_and_adsorbed_ang": {"C–H": [[1.088, 1.103], [1.087, 1.092], [1.087, 1.089], [1.088, 1.09]]}, "largest_move_in_the_slab_but_for_H_ang": {"Ga": 0.17}, "shortest_distance_to_its_periodic_images_ang": 9.96}, "parts_of_the_energy_eV": {"straining_the_slab": 0.06, "straining_the_adsorbate": 0.04, "joining_the_two_in_those_shapes": -0.48}, "rVV10's_term_within_the_whole_eV": -0.14, "bader_charges_e": {"net_on_the_adsorbate's_atoms": 0.04, "at_its_closest_bonds_before_and_after": {"adsorbate C (which had bonds to 4 H)": [0.02, -0.1], "surface Ga (which had bonds to 3 O)": [1.85, 1.87]}}, "dipole_of_the_free_adsorbate_debye": 0.0, "shift_of_the_vacuum_level_on_adsorption_eV": -0.33, "vibrations": {"about": "Harmonic and unscaled. The slab is fixed. Modes against the surface are rough, and those under 100 cm⁻¹ aren't listed.", "free_per_cm": [3151, 3149, 3149, 3031, 1561, 1561, 1326, 1325, 1325], "adsorbed_per_cm": [3141, 3118, 3061, 2929, 1565, 1537, 1344, 1324, 1276, 269, 180, 167, 149, 101], "change_of_zero_point_energy_on_adsorption_eV": 0.04}, "structure": {"about": "In Å, from the slab's nearest atom, with z along the outward normal.", "cell_ang": [[11.595, 0.0, 0.0], [-2.913, 11.854, 0.0], [0.0, 0.0, 25.0]], "adsorbate": ["C -0.53 -1.15 2.26", "H -1.57 -0.85 2.12", "H -0.14 -1.75 1.42", "H -0.45 -1.83 3.10", "H 0.09 -0.27 2.48"], "nearest_atoms_of_the_slab": ["Ga 0.00 0.00 0.00", "O 1.23 -3.26 0.25", "O -1.40 -3.63 0.23", "O -1.52 0.96 0.18", "O -0.12 -1.28 -1.32", "O 1.61 0.61 0.26", "Ga 0.11 -3.21 -1.24", "Ga -2.95 -2.80 -0.13", "O -4.16 0.61 0.25", "Ga 2.85 -2.78 -0.13", "O -2.79 -1.41 -1.32", "Ga -3.02 0.54 -1.22"]}}, "orbital_levels_from_the_vacuum_eV": {"about": "A thin slab's edges differ from a thick crystal's, and may be those of either face. An empty level within 1.2 eV of the vacuum is left out.", "r²SCAN+rVV10": {"clean_slab_over_the_whole_zone": {"highest_filled": -6.41, "lowest_empty": -4.49}, "free_adsorbate": {"highest_filled": -9.78}, "with_the_adsorbate_on_the_mesh": {"highest_filled": -6.08, "lowest_empty": -4.14, "shares_of_those_on_the_adsorbate": [0.0, 0.01]}}, "HSE06": {"clean_slab_over_the_whole_zone": {"highest_filled": -7.19, "lowest_empty": -4.08}, "free_adsorbate": {"highest_filled": -10.58}, "with_the_adsorbate_on_the_mesh": {"highest_filled": -6.87, "lowest_empty": -3.74, "shares_of_those_on_the_adsorbate": [0.0, 0.01]}}}, "runs_below": "They are those on the slab with its adsorbate, and any that ran out of memory. The references' had like inputs, and are left out with their warnings. The first steps were stopped after six on purpose, which the DFT code can call a failure.", "run_times": ["search for poses with the learned potential PET-MAD-S 1.6.0 and D3 (125 atoms): 1,373 s on 16 vCPUs (AMD EPYC).", "r²SCAN+rVV10 first steps from several poses in the DFT code, 3 runs (125 atoms): 220 to 429 s each on 8 vCPUs (AMD EPYC).", "r²SCAN+rVV10 relaxation, 4 runs (125 atoms): 116 to 200 s each on 8 vCPUs (AMD EPYC, Intel Xeon).", "r²SCAN+rVV10 forces at displaced structures, for vibrations, in the DFT code (125 atoms): 1,414 s on 8 vCPUs (AMD EPYC).", "r²SCAN+rVV10 single point (125 atoms): 265 s on 8 vCPUs (AMD EPYC).", "rev-vdW-DF2 and RPBE single points (125 atoms): 57 s on 8 vCPUs (AMD EPYC).", "HSE06 single point (125 atoms): 16 s on one H200.", "ωB97M-V single point (125 atoms): 27 s on one H200."]}